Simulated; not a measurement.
{"formula": "CsAg2CeCl6", "space_group": "R-3", "property": "electric field gradients and quadrupole couplings", "method": {"name": "r²SCAN+U (U = 1 eV on Ce)", "program": "dft", "known_error": "In our tests on 74 crystals, none a known magnet or with a U, 83 quadrupole couplings lay typically 10% from the measured ones, but small ones can be far off, and in four salts with nearly degenerate d orbitals Fe's Mössbauer splittings were mostly 1.6 to 3 times too large."}, "notes": ["The gradients are for atoms at rest. Vzz is the tensor's principal value of largest size. A coupling is the size of eQVzz/h, for the isotope's tabulated quadrupole moment Q (Stone, IAEA, INDC(NDS)-0833, 2021).", "Spin–orbit coupling is left out, which can move the gradients at and beside Ce. In our tests it moved some heavy elements' by next to nothing, and Bi's in Bi₂Se₃ by over half.", "The gradients are those of the magnetic state, whose order, uneven filling of the orbitals or slight distortion can give a site a gradient or an asymmetry that the structure's symmetry forbids. Where it makes a site's atoms differ, the largest is given. An NQR line leaves out the hyperfine field of that order, which would split it.", "The remaining notes are on the crystal's structure and ground state.", "In our tests on UO₂, CeO₂ and CeF₃, the gap in r²SCAN+U was about 1 to 3 eV too narrow (against the measured gaps in Chen and Kaltsoyannis, J. Phys. Chem. C 126, 11426, 2022; Lukens et al., Chemical Science, 2023; and Itoh et al., Journal of Luminescence, 2009).", "r²SCAN+U can choose the wrong magnetic order, or give one to a crystal that really has none."], "caution": "The crystal's structure or ground state is in some doubt; see the notes after the results.", "structure": {"cell": {"a": 6.907, "c": 25.223}, "sites": [["Cs", "3a", 0, 0, 0], ["Ag", "6c", 0, 0, 0.1694], ["Ce", "3b", 0, 0, 0.5], ["Cl", "18f", -0.0021, 0.3319, 0.4382]], "relaxed_in": "r²SCAN+U (U = 1 eV on Ce)", "starting_structure": "a calculated one from the Alexandria database"}, "values": {"sites": {"Cs": {"Vzz_1e21_V_per_m2": -7.09, "asymmetry": 0.0, "isotope": "133Cs", "quadrupole_coupling_size_MHz": 0.588, "highest_NQR_line_MHz": 0.126}, "Ag": {"Vzz_1e21_V_per_m2": 0.51, "asymmetry": 0.0}, "Ce": {"Vzz_1e21_V_per_m2": null}, "Cl": {"Vzz_1e21_V_per_m2": 0.85, "asymmetry": 0.71, "Vzz_axis": "at 17° to its shortest bond (to Ag)", "isotope": "35Cl", "quadrupole_coupling_size_MHz": 1.68, "highest_NQR_line_MHz": 0.906}}}, "ground_state": {"method": "r²SCAN+U", "program": "dft", "energy_above_hull_meV_per_atom": 32, "magnetic_order": "ferromagnetic", "kind_of_order_is_decided_in_this_method": false}, "notes_on_the_results": {"notes": ["In 10²¹ V/m², Vzz comes out as +1.58 (asymmetry 0.00) at Ce. That isn't given as a value, since the f shell may be partly filled, and this calculation can't be relied on for which of its orbitals are filled.", "By Löwdin's projections, Cl's p orbital along the axis of Vzz holds 1.84 electrons, and the two across it 1.84 each on average. These counts move charge from anions to cations, so they compare only between sites with like neighbours, and to about 0.03 electron. In our tests an imbalance of under 0.2 electron followed the gradient poorly.", "The remaining notes are on the crystal's structure and ground state.", "The crystal's relaxation moved far from the starting structure.", "The magnetic order is undecided, since the lowest states are too close to rank with confidence.", "The electrons with a U may settle in several states, and this is the lowest that a search found in this cell."]}, "run_times": {"this_property": ["r²SCAN+U single point with electric field gradients (10 atoms, 128 k-points, spin-polarised): 33 s on 16 vCPUs (Intel Xeon).", "r²SCAN+U single point (10 atoms, 128 k-points, spin-polarised): 21 s on 16 vCPUs (Intel Xeon).", "Together these used 14 vCPU-minutes."]}}